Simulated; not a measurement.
{"formula": "Cs2BaCl4", "space_group": "Pbam", "property": "spin–orbit splittings at the band edges", "method": {"name": "r²SCAN with spin–orbit coupling", "program": "dft", "known_error": "In our tests on 11 semiconductors with no atom heavier than tellurium, r²SCAN's split-off energies were typically 5% under the measured ones (in Carrier and Wei, arXiv:cond-mat/0403409), while its gaps are usually too narrow, and its spin splittings have had only one test against measurement (Sakano et al., arXiv:1205.3005)."}, "notes": ["The bands, and so the gap, were made self-consistent with spin–orbit coupling, with no atom moved.", "The crystal has an inversion, which with time reversal keeps every level twofold, so no band's spins are split.", "The remaining notes are on the crystal's structure and ground state.", "The gap of a halide in r²SCAN+rVV10 is typically 25 to 35% too narrow, by our tests."], "structure": {"cell": {"a": 8.497, "b": 13.223, "c": 4.871}, "sites": [["Cs", "4g", 0.0706, 0.3198, 0], ["Ba", "2b", 0, 0, 0.5], ["Cl", "4g", 0.212, 0.0517, 0], ["Cl", "4h", 0.1506, 0.7937, 0.5]], "relaxed_in": "r²SCAN+rVV10", "starting_structure": "a calculated one from the Alexandria database"}, "values": {"r²SCAN_gap_without_the_coupling_eV": 5.58, "r²SCAN_gap_with_the_coupling_eV": 5.54, "valence_top_at": "Γ", "conduction_bottom_at": "Γ", "valence_spin_splitting_meV": 0, "valence_spin_splitting_coefficient_α_eV_Å": 0, "conduction_spin_splitting_meV": 0, "conduction_spin_splitting_coefficient_α_eV_Å": 0}, "ground_state": {"method": "r²SCAN+rVV10", "program": "dft", "energy_above_hull_meV_per_atom": 52, "magnetic_order": "none"}, "notes_on_the_results": {"notes": ["Without the coupling, neither edge is a threefold level that lies clear of the other bands, so no split-off energy is given.", "The remaining notes are on the crystal's structure and ground state.", "Another structure of this formula, one from the Materials Project in space group I-42d, lies 21 meV per atom below the crystal."]}, "run_times": {"this_property": ["r²SCAN single point, 2 runs (14 atoms): 12 s (24 k-points) and 26 s (72 k-points) on 4 vCPUs (Intel Xeon).", "r²SCAN single point with band energies (14 atoms, 24 k-points, bands at 54 k-points): 8 s on 16 vCPUs (AMD EPYC).", "r²SCAN single point with band energies (14 atoms, 24 k-points, bands at 4 k-points): 20 s on 4 vCPUs (Intel Xeon).", "r²SCAN+SOC single point with band energies (14 atoms, 24 k-points, with a search for the band edges over many further k-points): 23 s on 16 vCPUs (Intel Xeon).", "Together these used 12 vCPU-minutes."]}}